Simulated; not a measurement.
{"formula": "SrBi2Ta2O9", "space_group": "Aea2", "property": "dielectric response", "method": {"name": "r²SCAN perturbation theory, at 0 K", "program": "dft", "known_error": "In our tests of r²SCAN on salts of Pb or Bi, without spin–orbit coupling, no electronic permittivity under 10 was compared with a measurement."}, "notes": ["r²SCAN can greatly overstate the polar distortion of a salt of Pb or Bi, and the frequencies and the static permittivity may then be well off.", "The indices and the reflectance, at normal incidence, hold well below the gap and above the vibrations, and the polarisability is by Clausius and Mossotti's relation. A single permittivity is a mean over directions, and the single index and the reflectance follow from the mean electronic permittivity. The principal indices are listed lowest first, and the birefringence is their spread.", "Tensors have x along a and y in the plane of a and b, and a Born tensor is that of the atom at its site's listed position, with a row for each direction of the field. An element's sites are numbered in the structure's order.", "The listed frequencies are harmonic, at Γ and transverse, with each degenerate set given once, and a negative one is imaginary. Stability away from Γ wasn't calculated."], "structure": {"cell": {"a": 5.554, "b": 25.159, "c": 5.585}, "sites": [["Sr", "4a", 0, 0, 0], ["Bi", "8b", 0.0064, 0.2003, 0.1081], ["Ta", "8b", 0.0004, 0.0833, 0.5016], ["O", "4a", 0, 0, 0.4866], ["O", "8b", 0.0113, 0.158, 0.477], ["O", "8b", 0.2385, 0.424, 0.7305], ["O", "8b", 0.2406, 0.0744, 0.7507], ["O", "8b", 0.2455, 0.2501, 0.8035]], "relaxed_in": "r²SCAN", "starting_structure": "a calculated one from the Alexandria database"}, "values": {"static_permittivity": null, "electronic_permittivity": 5.11, "ionic_permittivity": null, "refractive_index": 2.26, "principal_refractive_indices": [2.24, 2.265, 2.274], "birefringence": 0.034, "reflectance_below_the_gap": 0.149, "electronic_polarisability_Å3_per_formula_unit": 26.9, "static_permittivity_tensor": null, "electronic_permittivity_tensor": [[5.13, 0, 0], [0, 5.02, 0], [0, 0, 5.17]], "born_charges_e": [{"site": "Sr", "mean": 2.56, "tensor": [[2.54, -0.01, 0], [0.02, 2.62, 0], [0, 0, 2.52]]}, {"site": "Bi", "mean": 4.31, "tensor": [[4.43, -0.08, -0.05], [-0.13, 3.75, -0.76], [-0.1, -0.15, 4.76]]}, {"site": "Ta", "mean": 7.69, "tensor": [[7.66, 0.1, 0.13], [0.06, 7.77, -0.36], [-0.17, -0.29, 7.63]]}, {"site": "O1", "mean": -3.13, "tensor": [[-2.04, -0.07, 0], [0.02, -5.29, 0], [0, 0, -2.05]]}, {"site": "O2", "mean": -2.89, "tensor": [[-1.81, -0.16, -0.06], [-0.19, -4.51, 1.08], [-0.05, 0.53, -2.34]]}, {"site": "O3", "mean": -3.08, "tensor": [[-3.81, 0.08, 2.1], [0.11, -1.72, -0.08], [2.1, 0.03, -3.71]]}, {"site": "O4", "mean": -3.07, "tensor": [[-3.72, 0.04, -2.07], [0.09, -1.74, 0.12], [-2.09, 0.06, -3.76]]}, {"site": "O5", "mean": -2.68, "tensor": [[-3.0, 0.79, -0.03], [0.36, -2.22, 0.08], [0.04, 0.07, -2.82]]}], "infrared_active_frequencies_cm-1": [-49, 19, 30, 48, 49, 60, 71, 77, 84, 87, 121, 124, 124, 127, 128, 131, 139, 148, 155, 157, 162, 164, 178, 188, 195, 203, 207, 213, 235, 245, 248, 274, 274, 279, 285, 295, 302, 308, 329, 350, 356, 369, 404, 430, 433, 436, 438, 475, 483, 516, 527, 597, 601, 611, 641, 644, 647, 656, 763, 782, 937], "permittivity_that_each_adds": null, "other_optical_frequencies_cm-1": [59, 75, 84, 95, 108, 132, 188, 201, 223, 238, 268, 297, 346, 441, 442, 450, 561, 586, 655, 934], "highest_polar_longitudinal_frequency_cm-1": 937}, "measured": ["Measured on SrBi2Ta2O9 (Cmc21): electronic permittivity 5.3.", "Measured on SrBi2Ta2O9 (Cmc21): refractive index 2.25 (film, at 1064 nm)."], "ground_state": {"method": "r²SCAN", "program": "dft", "energy_above_hull_meV_per_atom": 5, "magnetic_order": "none"}, "notes_on_the_results": {"notes": ["The static permittivity is too unsure to count as a result. A vibration at Γ is imaginary, at 49i cm⁻¹, so in r²SCAN the crystal would distort, unless zero-point motion or heat holds it. The ions' response holds only at a minimum. Moving the atoms along the vibration at 49i cm⁻¹ would lower the space group to Pc. From the electrons and the real vibrations alone, the static permittivity would be 59.4 along a, 63.7 along b and 43.5 along c, with a mean of 55.5.", "The lowest optical vibration's kinetic energy is 93% O, and the highest one's 100% O.", "By site, the lowest vibration's kinetic energy is 31% O2, 29% O3, 18% O1 and 15% O4.", "The remaining notes are on the crystal's structure and ground state.", "The crystal lies 5 meV per atom above another structure of this formula, a measured one (COD 1525918) in space group Cmc2_1.", "Without spin–orbit coupling, a wide gap in r²SCAN of an oxide of Bi is typically within about 10% of the measured edge of absorption."]}, "run_times": {"this_property": ["r²SCAN DFPT Γ-point phonons, permittivity and Born charges with their ground state (28 atoms, 48 k-points, further k-points of its own for the field's response): 2.6 min on 16 vCPUs (AMD EPYC)."]}}